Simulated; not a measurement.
{"formula": "C8H16CoO12", "space_group": "P-1", "property": "surface energy and band edges", "of": {"face": "(1 0 0)", "terminations": ["H (out of C2H3O), with H (out of CHO2) at 0.57 Å, O at 0.82 Å, H2O (out of H3O) at 1.03 Å and O at 1.44 Å beneath it as cut", "O, with H (out of H3O) at 0.27 Å, CO2 (out of CHO2) at 0.63 Å, H2O at 0.92 Å, C2H2O (out of C2H3O) at 1.24 Å, C2H2 at 1.76 Å, C2H3O at 2.27 Å, H2O at 2.60 Å, CHO2 at 2.87 Å, O at 3.04 Å, H3O at 3.26 Å, O at 3.52 Å, O at 3.67 Å and 2 H at 3.82 Å beneath it as cut"]}, "method": {"name": "r²SCAN+U+rVV10 (U = 2.3 eV on Co) on a slab", "program": "dft"}, "notes": ["The cut isn't flat, but goes round some atoms.", "The cut breaks 1.0 Co–O (2.08 Å) bonds per nm², besides 5.8 H···O (1.67 to 1.84 Å) hydrogen bonds, for the two new faces together.", "The slab's two sides differ, so its energy and stress are their means, and any pair of numbers is in the order of the terminations.", "With a U, the d or f electrons at a face may have several states, and no other was sought.", "The slab is bare and stoichiometric. A learned potential (PET-OMat) chose its cut.", "The remaining notes are on the crystal's structure and ground state.", "In our tests on oxides, the gap in r²SCAN with a U missed measured ones by 0.5 eV on average, and was about as often too wide as too narrow.", "r²SCAN+U+rVV10 can choose the wrong magnetic order, or give one to a crystal that really has none."], "caution": "Some of these results are doubtful; see the notes after them.", "values": {"mean_surface_energy_J_per_m2": null, "ionisation_energy_eV": null, "electron_affinity_eV": null}, "structure": {"cell": {"a": 6.619, "b": 8.53, "c": 12.213, "alpha": 87.95, "beta": 85.75, "gamma": 71.15}, "sites": [["Co", "2i", 0.0309, 0.4971, 0.2042], ["H", "2i", 0.1199, 0.7322, 0.8885], ["H", "2i", 0.1235, 0.2019, 0.1446], ["H", "2i", 0.1013, 0.3125, 0.9742], ["H", "2i", 0.1305, 0.2136, 0.8625], ["H", "2i", 0.1702, 0.6954, 0.4907], ["H", "2i", 0.1708, 0.9125, 0.7365], ["H", "2i", 0.2533, 0.6119, 0.6915], ["H", "2i", 0.2737, 0.4446, 0.6356], ["H", "2i", 0.2612, 0.3742, 0.4302], ["H", "2i", 0.4235, 0.8529, 0.8648], ["H", "2i", 0.3345, 0.6055, 0.1228], ["H", "2i", 0.3646, 0.8847, 0.162], ["H", "2i", 0.3685, 0.7966, 0.9835], ["H", "2i", 0.4255, 0.4113, 0.1074], ["H", "2i", 0.4307, 0.2555, 0.8826], ["H", "2i", 0.5002, 0.8398, 0.3355], ["C", "2i", 0.002, 0.0847, 0.5951], ["C", "2i", 0.0086, 0.1756, 0.695], ["C", "2i", 0.0955, 0.8284, 0.4956], ["C", "2i", 0.0976, 0.9114, 0.5907], ["C", "2i", 0.3116, 0.1669, 0.305], ["C", "2i", 0.4092, 0.0822, 0.405], ["C", "2i", 0.4086, 0.1727, 0.4996], ["C", "2i", 0.5013, 0.9104, 0.4073], ["O", "2i", 0.0138, 0.2952, 0.1094], ["O", "2i", 0.0625, 0.6693, 0.308], ["O", "2i", 0.0889, 0.09, 0.7789], ["O", "2i", 0.1575, 0.3095, 0.897], ["O", "2i", 0.2183, 0.3229, 0.3107], ["O", "2i", 0.1948, 0.8255, 0.678], ["O", "2i", 0.2536, 0.4984, 0.7067], ["O", "2i", 0.295, 0.5078, 0.1059], ["O", "2i", 0.3232, 0.0867, 0.2181], ["O", "2i", 0.3234, 0.3399, 0.5027], ["O", "2i", 0.3629, 0.7762, 0.9045], ["O", "2i", 0.4117, 0.7845, 0.1178]], "relaxed_in": "r²SCAN+U+rVV10 (U = 2.3 eV on Co)", "starting_structure": "a measured one from the Crystallography Open Database", "slab": {"atoms": 222, "thickness_A": 18.8, "surface_cell": {"a": 8.53, "b": 12.21, "gamma": 87.9}}}, "ground_state": {"method": "r²SCAN+U+rVV10", "program": "dft", "energy_above_hull_meV_per_atom": 83, "magnetic_order": "antiferromagnetic", "kind_of_order_is_decided_in_this_method": false}, "notes_on_the_results": {"notes": ["Those differ slightly, which adds to the error of any difference between the runs, and can by itself fail a check.", "As cut, the slab seems to have an electric field inside, from a polar cut or from charge that passes between its sides, and it wasn't relaxed. Another termination of this face needn't have one. Such a field tilts a slab's levels, and makes its energy depend on its thickness. So its figures are unreliable, and none is given as a value.", "The remaining notes are on the crystal's structure and ground state.", "Its volume ends 7% smaller than in the measured structure from which it began. The calculation leaves out thermal and zero-point expansion.", "The magnetic order is undecided, since the lowest states are too close to rank with confidence."], "on_the_method": {"known_error": "None applies, since it gives no value."}}, "run_times": {"this_property": ["The learned potential PET-OMat, first guess at the structure, which DFT may not use (74 atoms): 44 s on 4 vCPUs (AMD EPYC).", "The learned potential PET-OMat, screening and relaxations of candidate slabs, 10 runs: from 7 s (at most 96 atoms) to 29 min (at most 200 atoms, 9 faces) on 16 vCPUs, summing to 84 min.", "r²SCAN+U+rVV10 relaxation in a fixed cell, 3 runs (spin-polarised): from 94 s (74 atoms, 6 k-points, cell with vacuum, 8 steps) to 2.0 min (148 atoms, 6 k-points, cell with vacuum, 7 steps) on 16 vCPUs (AMD EPYC), summing to 5.6 min.", "r²SCAN+U+rVV10 single point, 18 runs (spin-polarised): from 19 s (74 atoms, 4 k-points, cell with vacuum) to 15 min (74 atoms, 336 k-points) on 16 vCPUs, summing to 98 min.", "r²SCAN+U+rVV10 single point, 5 runs (222 atoms, spin-polarised, cell with vacuum): from 19 min to 69 min (both of those: 28 k-points) on 32 vCPUs, summing to 3.3 h.", "r²SCAN+U+rVV10 single point with band energies, 2 runs (spin-polarised): 31 s (74 atoms, 18 k-points, bands at 1 k-point) and 4.3 min (148 atoms, 12 k-points, bands at 20 k-points, cell with vacuum) on 16 vCPUs (AMD EPYC).", "HSE06 single point with band energies (74 atoms, 18 k-points, bands at 3 k-points, spin-polarised): 2.7 min on 32 vCPUs (Intel Xeon).", "HSE06 single point (74 atoms, 4 k-points, spin-polarised, cell with vacuum): 1.7 min on 16 vCPUs (AMD EPYC).", "r²SCAN+U+rVV10 single point, with its SCF unconverged, 2 runs (222 atoms, spin-polarised, cell with vacuum): 25 min (6 k-points) and 5.0 h (35 k-points) on 32 vCPUs (Intel Xeon).", "r²SCAN+U+rVV10 single point, out of memory (222 atoms, 35 k-points, spin-polarised, cell with vacuum): 64 s on 32 vCPUs (Intel Xeon).", "r²SCAN+U+rVV10 single point, 3 runs (222 atoms, spin-polarised, cell with vacuum): from 79 min (6 k-points) to 3.0 h (35 k-points) on 32 vCPUs, summing to 6.5 h.", "Together these used 540 vCPU-hours.", "These runs were for 8 cuts of its faces together."]}}